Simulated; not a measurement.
{"formula": "BaCu4As3", "space_group": "P4/mmm", "property": "orbital make-up of the electronic states", "method": {"name": "r²SCAN, with Löwdin's projections of the states", "program": "our DFT code", "known_error": "In our tests on 61 crystals, our DFT code and VASP agreed within 0.05 eV on a centre and 1 point on a share nine times in ten, but another choice of orbitals often changes a share by 10 to 60% of itself, and typically moves a centre by 0.1 eV, or by 0.3 for an early metal's d and 0.7 for a metal's p."}, "notes": ["Our DFT code projects the states on free atoms' orbitals, made orthogonal by Löwdin's method, and our own script averages over energy, so counts and shares are approximate.", "A shell's centre is the mean energy of the middle 80% of its filled states, over all its element's atoms, and its marks are the means around their 10% and 90% points. Its count includes its share of the bonds, so a formally empty shell has one too.", "Energies are from the Fermi level, and states are counted down to −12 eV, or −17 for Ba 5p, As 4s and As 4p. A shell may have gaps between its marks, so its centre is a mean and needn't be a level. Weight in a distant band can pull a mark far out, and the centre too.", "Densities of states are of both spins, and are converged to about 5%, except beside narrow peaks and in dips. Those at the Fermi level are averaged over about 0.1 eV, so beside a steep edge they take in its tail.", "The rest of the states lies in shells that aren't named, such as most elements' outer s, or in no orbital, as between the atoms. Most metals' empty p shells aren't projected on, so their neighbours' counts and shares take in part of that weight.", "The empty d shell of Ba is projected on for the shares, and not for the counts.", "The d shell of Ba is wide enough to take in part of the neighbours' states, so its weight at the Fermi level can be too high.", "These states are calculated without spin–orbit coupling, which would split Ba 5p."], "values": {"filled_shells": {"Ba 5p": {"electrons_per_atom": 6.0, "centre_eV": -13.62, "lower_mark_eV": -14.0, "upper_mark_eV": -12.7}, "Cu 3d": {"electrons_per_atom": 9.7, "centre_eV": -3.08, "lower_mark_eV": -4.3, "upper_mark_eV": -1.8}, "As 4s": {"electrons_per_atom": 1.7, "centre_eV": -11.19, "lower_mark_eV": -12.7, "upper_mark_eV": -5.9}, "As 4p": {"electrons_per_atom": 4.3, "centre_eV": -3.27, "lower_mark_eV": -5.8, "upper_mark_eV": -0.5}}, "states_at_the_fermi_level_per_eV_per_atom": 0.41, "mean_states_per_eV_per_atom_in_ranges_from_the_fermi_level": {"−1.5 to 0 eV": 0.56, "−0.3 to 0 eV": 0.47, "0 to 0.3 eV": 0.38, "0 to 1.5 eV": 0.25}, "shares_at_the_fermi_level_percent": {"As 4p": 57, "Cu 3d": 27, "Ba 5d": 7, "As 4s": 1, "the rest": 7}, "states_at_the_fermi_level_per_eV_per_atom_of_its_element": {"Ba 5d": 0.24, "Cu 3d": 0.22, "As 4s": 0.014, "As 4p": 0.62}}, "structure": {"cell": {"a": 4.097, "c": 8.983}, "sites": [["Ba", "1a", 0, 0, 0], ["Cu", "4i", 0, 0.5, 0.3438], ["As", "1b", 0, 0, 0.5], ["As", "2h", 0.5, 0.5, 0.2029]], "relaxed_in": "r²SCAN", "starting_structure": "a calculated one from the Alexandria database"}, "ground_state": {"method": "r²SCAN", "program": "our DFT code", "energy_above_hull_meV_per_atom": 28, "magnetic_order": "none"}, "notes_on_the_results": {"notes": ["Within 1.5 eV of the Fermi level the density of states, per eV and atom and averaged over about 0.1 eV, is highest (0.71) at the lower end of that range. Within 1.5 eV of the Fermi level it is lowest (0.056) at the upper end of that range."]}, "run_times": {"this_property": ["Our DFT code, r²SCAN single point with density of states, 2 runs (8 atoms, 324 k-points, 2,048-point k-mesh for the density of states): 15 to 20 s each on 16 vCPUs (AMD EPYC).", "Of these, the runs added for the analysis of the shells (methods run: r²SCAN) used 4.0 vCPU-minutes.", "Of these, the runs added for the analysis of the Fermi level (methods run: r²SCAN) used 5.3 vCPU-minutes.", "A calculation may also rest on runs that weren't added for it."]}}